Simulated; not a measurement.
{"reaction": "[SiO(OH)₃]⁻ + C₂H₄O₂ ⇌ [Si(C₂H₃O₂)(OH)₄]⁻", "what": "Exchange of hydroxide, oxide or water for C₂H₄O₂, to give Si(IV) with 1 × acetate, at a net charge of −1", "ligand": {"name": "acetate", "as_a_neutral_molecule": "C₂H₄O₂", "SMILES_without_its_movable_protons,_and_with_its_donors_numbered": "[O-:1]C(C)=[O:2]"}, "about": "An equilibrium in water at 25 °C and infinite dilution, of the sort that decides what wet etches, cleans and polishes dissolve and keep in solution. A complex here has one central atom, and is given in its lowest form found, with whatever number of bound waters that has. Ions and ligands are crossed to fill series, so many of these species would really precipitate, polymerise or react further, or form too slowly to be seen, and none of that is considered.", "series": ["Exchange of hydroxide, oxide or water for C₂H₄O₂, to give M(IV) with 1 × acetate, at a net charge of −1", "Exchange of hydroxide, oxide or water for L, with a charge of 0, to give Si(IV) with 1 × L, at a net charge of −1", "Exchange of hydroxide, oxide or water for C₂H₄O₂, to give Si(IV) with n × acetate, at a net charge of −1", "Exchange of hydroxide, oxide or water for C₂H₄O₂, to give Si(IV) with 1 × acetate, at a net charge of q"], "method": {"solvent": "There are two models of the water, both inside a continuum. The fuller one gives each solute 12 explicit outer waters, beyond any that are bound to its centre. The other has no outer waters. The continuum has no hydrogen bonds, and hydrates small or highly charged ions too weakly, so without outer waters a reaction that neutralises charge is often too favourable by many powers of ten.", "structures": "The learned potential OrbMol-v2, with a cheap continuum and corrections from DFT, searched the number of bound waters, the donors, the protons' places, the shape and the conformation. The lowest forms were then relaxed in B3LYP-D4 by PySCF, in C-PCM water with SMD's radii, with def2-SVP on H to F, def2-TZVP on heavier atoms (less the main groups' f functions), and diffuse functions on N, chalcogens and halogens. They were ranked by their free energy in ωB97M-V, the main method, less 8 kJ/mol for each bound water, which is our estimate of its gain from outer waters. The lowest was given outer waters, as were any close second and any likely form with one or two more bound waters, which may last only among outer ones. The lowest of those was then taken, by that method and the potential's vibrations, or by DFT's own where those were in doubt. It's used in every method. The model with no outer waters uses the form from which that cluster was begun, which needn't be its own lowest. Except under its clusters, a species is described below as it is with no outer waters.", "outer_waters": "The learned potential searched about 250 arrangements of the outer waters on that form, and B3LYP-D4 relaxed the whole of the likeliest cluster in which the solute keeps its protons and ligands. Its vibrations are from one-sided differences of DFT's forces, less the potential's estimate of their anharmonic error. A solute X has the chemical potential of X(H₂O)₁₂, less that of (H₂O)₁₂ at a twelfth of the liquid's concentration. One minimum so stands for the liquid's many arrangements. Bound waters may come off as it relaxes, which leaves more than 12 outer ones, and those further ones are subtracted at water's own chemical potential. The solute's conformation isn't searched again among the waters, so it may keep an inner hydrogen bond that they would really open. A free ligand, or an ion with only water's ligands, usually has the mean of two or three independent searches. Any CCSD(T) value with outer waters is ωB97M-V's, plus what CCSD(T) changes in the reaction without them, in which each proton is for this counted as H₃O⁺ less H₂O. There is none if a species has another form among the waters.", "free_energies": "All methods share the terms for nuclear motion: a rigid rotor with B3LYP-D4's unscaled harmonic vibrations, from differences of its forces, with Grimme's free-rotor entropy for modes under about 100 cm⁻¹. Small imaginary wavenumbers, which waters' nearly free turns often give, count as real. The terms include the spin's multiplicity and the symmetry number, which for a complex and its clusters is that of its donors on the nearest ideal polyhedron, halved if it's chiral and its ligand isn't. A linear complex has the whole molecule's, if that is larger. Other forms, conformers and orbital degeneracy aren't counted. Solutes are at 1 mol/L, and water is the pure liquid.", "energies": "Final energies are single points by PySCF, in the def2-TZVPD basis with density fitting, in SMD's continuum of water at 25 °C, with SMD18's radii for Br and I and at least 2 Å for each metal. Elements past Kr have def2's scalar-relativistic core potentials, and there is no other relativity, no spin–orbit coupling and no counterpoise correction. The second continuum is C-PCM, with 1.2 times the van der Waals radii (1.32 Å for H, and at least 2.4 Å for metals) and no surface tensions. The values in a vacuum are on the same structures. There most ions with two or more negative charges don't bind their last electrons, which only the basis holds in. CCSD(T) is a composite estimate of its basis limit in a vacuum, with ωB97M-V's solvation energy added: Hartree–Fock in quadruple zeta, MP2's correlation extrapolated from triple and quadruple zeta (both by PySCF), and Psi4's DLPNO-CCSD(T) less its local MP2 in triple zeta, with its normal cut-offs, but for a tight one on pairs and looser ones on triples. The bases are jun-cc-pV(n+d)Z for H, B to F and Al to Cl, cc-pwCVnZ for the d block, and aug-cc-pwCVnZ less its highest diffuse shell for the heavier p block, with core potentials from Cu on. The d block's outer cores and the heavier p block's d shells are correlated, and other cores are frozen. On 14 small reactions of ours, the local approximation was 0.014 eV (0.6% of their mean size) from canonical CCSD(T) on average, and at most 0.04 eV (3%), and bound every complex a little too weakly.", "water": "With outer waters, a water molecule's chemical potential is the step from (H₂O)₁₂ to (H₂O)₁₃, by the means of about 16 searches of each. Without them, it's that of one molecule in the continuum, at 55.34 mol/L.", "properties": "Charges, spins and Wiberg's bond orders are of ωB97M-V's orbitals in SMD, in intrinsic atomic orbitals that are built on the free atoms' Hartree–Fock orbitals. The frontier levels are that calculation's too, where the lowest empty one is often a diffuse state, and the dipole is about the centre of mass.", "tests": "Of 464 species that were searched again with twice the starts, 13 came out over 14 kJ/mol lower with outer waters, which is 2.5 powers of ten in a constant, and 13 as much higher. The largest fall was 25 kJ/mol. Of 925 searches of outer waters on ions that had several, 1 ended over 25 kJ/mol above their middle one, or the lower of two. Such a stray is left out, but wouldn't be noticed in a complex with a ligand, which nearly always has only one. In 189 reactions with no outer waters, ωB97M-V/def2-QZVPPD was 2.9 kJ/mol from the main method on average (4.2% of their free energies' mean size). In 189 reactions with no outer waters, ωB97M-V by Psi4 was 0.9 kJ/mol from the main method on average (1.3% of their free energies' mean size).", "runs": "The runs below include those on rival forms, whose warnings needn't apply to the forms that are used."}, "results": [{"model": "with 12 outer waters", "equation": "[SiO(OH)₃]⁻ + C₂H₄O₂ ⇌ [Si(C₂H₃O₂)(OH)₄]⁻", "known_error": "We found too few measured constants of this sort to check it. As a rough guide, this is the check of our binding constants. Against 553 binding constants that were measured, or follow from measured constants, ωB97M-V's values with 12 outer waters were 2.5 powers of ten off on average (50% of their mean size), with a mean error of +1.8.", "scatter": "Independent searches of one solute's outer waters scatter by about 6 kJ/mol, which here is a standard deviation of about 1.4 in the value.", "log₁₀ K of exchange": {"ωB97M-V": -1.5, "PBE0-D3(BJ)": -3.9, "r²SCAN-D4": -3.6, "CCSD(T)": -1.8}, "agreement": "The 4 methods agree in sign, and span 2.4, or 160% of ωB97M-V's value. They share the structures and the model of the water, whose errors aren't in that spread."}, {"model": "with no outer waters", "equation": "[SiO(OH)₃]⁻ + C₂H₄O₂ ⇌ [Si(C₂H₃O₂)(OH)₄]⁻", "known_error": "We found too few measured constants of this sort to check it. As a rough guide, this is the check of our binding constants. Against 553 binding constants that were measured, or follow from measured constants, ωB97M-V's values with no outer waters were 9.3 powers of ten off on average (185% of their mean size), with a mean error of +9.3.", "log₁₀ K of exchange": {"ωB97M-V": 1.0, "PBE0-D3(BJ)": 0.9, "r²SCAN-D4": 1.6, "LC-ωPBE-D3(BJ)": 0.8, "CCSD(T)": 0.7}, "agreement": "The 5 methods agree in sign, and span 0.9, or 90% of ωB97M-V's value. They share the structures and the model of the water, whose errors aren't in that spread.", "in_another_continuum": {"ωB97M-V in C-PCM": 3.3}}], "free_energy's_parts_kJ_per_mol": {"ωB97M-V energy in a vacuum": -146.0, "ωB97M-V SMD solvation": 84.1, "B3LYP-D4 nuclear motion, with spin and symmetry": 56.4, "total with no outer waters": -5.4, "ωB97M-V change to the model with outer waters": 14.3, "total with 12 outer waters": 8.8}, "species": [{"species": "[SiO(OH)₃]⁻", "spin": "singlet", "coordination_number": 4, "shape": "tetrahedral", "bonds_to_the_centre": [{"donor": "O", "B3LYP-D4_lengths_Å": [1.571], "ωB97M-V_bond_orders": [1.11]}, {"donor": "OH", "B3LYP-D4_lengths_Å": [1.67, 1.67, 1.68], "ωB97M-V_bond_orders": [0.67, 0.67, 0.66]}], "ωB97M-V_charges_e": {"Si": 1.86, "OH, on average": -0.54, "O": -1.24}, "most_positive_proton": {"on": "O", "ωB97M-V_charge_e": 0.41, "B3LYP-D4_bond_length_Å": 0.968}, "ωB97M-V_levels_eV": {"highest filled": -9.656, "lowest empty": 0.748}, "ωB97M-V_dipole_D": 3.57, "ωB97M-V_SMD_solvation_energy_kJ_per_mol": -329.1, "CCSD_T1_diagnostic": 0.0133, "B3LYP-D4_zero_point_energy_kJ_per_mol": 117.5, "symmetry_number": 3, "searched": {"relaxations by the learned potential": 264, "constitutions ranked by DFT": 7, "forms that DFT began to relax": 6}, "other_forms": [{"form": "[Si(OH)₅]⁻", "spin": "singlet", "shape": "trigonal bipyramidal", "donors": {"OH": 5}, "free_energy_above_it_with_no_outer_waters_kJ_per_mol": {"ωB97M-V": 16.2, "PBE0-D3(BJ)": 18.6, "r²SCAN-D4": 14.7, "LC-ωPBE-D3(BJ)": 17.8}}], "forms_compared_with_outer_waters": {"about": "Each is from its own search, and as DFT left it. Their free energies are by ωB97M-V and the learned potential's vibrations, and are unsure by about 10 kJ/mol. ", "forms": [{"form": "[SiO(OH)₃]⁻", "spin": "singlet", "shape": "tetrahedral", "donors": {"OH": 3, "O": 1}, "free_energy_kJ_per_mol": 0}, {"form": "[Si(OH)₅]⁻", "spin": "singlet", "shape": "trigonal bipyramidal", "donors": {"OH": 5}, "free_energy_kJ_per_mol": 39}]}, "its_clusters_with_outer_waters": [{"hydrogen_bonds_given_to_the_outer_waters": 3, "hydrogen_bonds_taken_from_them": 6, "ωB97M-V_charge_on_them_e": -0.25, "B3LYP-D4_bonds_to_the_centre_Å": {"O": [1.594], "OH": [1.651, 1.658, 1.659]}, "ωB97M-V_chemical_potential_less_that_with_no_outer_waters_kJ_per_mol": -25.1}, {"hydrogen_bonds_given_to_the_outer_waters": 3, "hydrogen_bonds_taken_from_them": 6, "ωB97M-V_charge_on_them_e": -0.25, "B3LYP-D4_bonds_to_the_centre_Å": {"O": [1.597], "OH": [1.651, 1.655, 1.659]}, "ωB97M-V_chemical_potential_less_that_with_no_outer_waters_kJ_per_mol": -25.3}]}, {"species": "C₂H₄O₂", "spin": "singlet", "the_ligands'_movable_protons_are_on": {"carboxyl O": 1}, "most_positive_proton": {"on": "O", "ωB97M-V_charge_e": 0.427, "B3LYP-D4_bond_length_Å": 0.976}, "ωB97M-V_most_negative_donor's_charge_e": -0.61, "ωB97M-V_levels_eV": {"highest filled": -10.77, "lowest empty": 0.988}, "ωB97M-V_dipole_D": 2.73, "ωB97M-V_SMD_solvation_energy_kJ_per_mol": -27.4, "CCSD_T1_diagnostic": 0.0145, "B3LYP-D4_zero_point_energy_kJ_per_mol": 159.4, "symmetry_number": 1, "searched": {"relaxations by the learned potential": 132, "constitutions ranked by DFT": 1, "forms that DFT began to relax": 3}, "its_clusters_with_outer_waters": [{"hydrogen_bonds_given_to_the_outer_waters": 1, "hydrogen_bonds_taken_from_them": 2, "ωB97M-V_charge_on_them_e": 0.03, "ωB97M-V_chemical_potential_less_that_with_no_outer_waters_kJ_per_mol": 9.3}, {"hydrogen_bonds_given_to_the_outer_waters": 1, "hydrogen_bonds_taken_from_them": 3, "ωB97M-V_charge_on_them_e": -0.03, "ωB97M-V_chemical_potential_less_that_with_no_outer_waters_kJ_per_mol": 13.1}, {"hydrogen_bonds_given_to_the_outer_waters": 1, "hydrogen_bonds_taken_from_them": 2, "ωB97M-V_charge_on_them_e": 0.03, "ωB97M-V_chemical_potential_less_that_with_no_outer_waters_kJ_per_mol": 9.5}]}, {"species": "[Si(C₂H₃O₂)(OH)₄]⁻", "spin": "singlet", "coordination_number": 5, "shape": "trigonal bipyramidal", "opposite_each_other": ["OH and carboxyl O of C₂H₃O₂"], "bonds_to_the_centre": [{"donor": "carboxyl O of C₂H₃O₂", "B3LYP-D4_lengths_Å": [1.935], "ωB97M-V_bond_orders": [0.39]}, {"donor": "OH", "B3LYP-D4_lengths_Å": [1.666, 1.68, 1.685, 1.741], "ωB97M-V_bond_orders": [0.72, 0.68, 0.68, 0.59]}], "ωB97M-V_charges_e": {"Si": 1.86, "C₂H₃O₂": -0.63, "OH, on average": -0.56}, "most_positive_proton": {"on": "O", "ωB97M-V_charge_e": 0.401, "B3LYP-D4_bond_length_Å": 0.968}, "ωB97M-V_levels_eV": {"highest filled": -10.1, "lowest empty": 0.798}, "ωB97M-V_dipole_D": 2.28, "ωB97M-V_SMD_solvation_energy_kJ_per_mol": -272.5, "CCSD_T1_diagnostic": 0.0139, "B3LYP-D4_zero_point_energy_kJ_per_mol": 286.2, "symmetry_number": 3, "searched": {"relaxations by the learned potential": 528, "constitutions ranked by DFT": 21, "forms that DFT began to relax": 12}, "other_forms": [{"form": "[SiO(C₂H₃O₂)(OH)₂]⁻", "spin": "singlet", "shape": "tetrahedral", "donors": {"carboxyl O of C₂H₃O₂": 1, "OH": 2, "O": 1}, "free_energy_above_it_with_no_outer_waters_kJ_per_mol": {"ωB97M-V": 12.7, "PBE0-D3(BJ)": 13.6, "r²SCAN-D4": 17.0, "LC-ωPBE-D3(BJ)": 12.1}}], "B3LYP-D4_harmonic_wavenumbers_cm⁻¹": "28 54 70 148 173 194 227 245 352 377 386 394 407 424 446 512 613 623 677 696 762 819 843 896 941 944 967 1028 1045 1192 1343 1408 1423 1445 1593 3044 3126 3164 3363 3811 3814 3828", "B3LYP-D4_atoms_Å": "Si 0.000 0.000 0.000; O -0.247 -1.473 2.973; C -1.306 -1.270 2.340; C -2.647 -1.609 2.946; O -1.350 -0.764 1.157; H -3.240 -2.202 2.234; H -2.531 -2.157 3.890; H -3.198 -0.673 3.133; O -0.665 1.468 0.491; O 1.221 -0.658 0.924; O -0.800 -0.890 -1.178; O 1.093 0.681 -1.172; H -0.261 2.212 0.022; H 0.893 -1.030 1.778; H -0.384 -0.779 -2.045; H 1.912 1.022 -0.789", "its_clusters_with_outer_waters": [{"hydrogen_bonds_given_to_the_outer_waters": 2, "hydrogen_bonds_taken_from_them": 8, "ωB97M-V_charge_on_them_e": -0.37, "B3LYP-D4_bonds_to_the_centre_Å": {"carboxyl O of C₂H₃O₂": [1.904], "OH": [1.665, 1.675, 1.691, 1.742]}, "ωB97M-V_chemical_potential_less_that_with_no_outer_waters_kJ_per_mol": -0.3}], "the_first_cluster's_B3LYP-D4_atoms_Å": "Si 0.000 0.000 0.000; O -0.414 -1.358 2.990; C -1.442 -1.106 2.315; C -2.806 -1.512 2.801; O -1.406 -0.518 1.175; H -3.124 -2.394 2.220; H -2.787 -1.773 3.866; H -3.533 -0.711 2.610; O -0.613 1.539 0.170; O 1.154 -0.514 1.099; O -0.752 -1.107 -1.034; O 1.176 0.369 -1.230; H -0.181 2.247 -0.366; H 0.759 -0.853 1.947; H -0.335 -1.166 -1.906; H 1.865 1.028 -0.995; O -1.210 -3.754 -0.146; H -1.068 -2.828 -0.431; H -0.353 -4.023 0.257; O 0.404 -3.912 3.646; H 1.120 -3.824 4.294; H 0.070 -2.996 3.513; O 3.452 0.939 1.680; H 4.153 0.269 1.507; H 2.615 0.441 1.534; O 1.200 -4.524 1.042; H 1.845 -3.836 0.761; H 0.997 -4.319 1.984; O 2.911 -2.449 0.246; H 2.860 -2.328 -0.731; H 2.301 -1.748 0.583; O 0.602 3.558 -1.303; H 1.511 3.294 -1.043; H 0.465 3.101 -2.161; O -3.373 1.747 -0.338; H -3.535 0.842 -0.681; H -2.416 1.732 -0.120; O 2.476 -1.718 -2.393; H 2.025 -0.913 -2.027; H 3.247 -1.380 -2.874; O 5.194 -1.176 1.105; H 5.770 -1.015 0.342; H 4.439 -1.708 0.749; O 3.050 2.368 -0.572; H 3.307 1.916 0.276; H 3.848 2.379 -1.122; O -3.515 -0.936 -1.259; H -3.717 -1.011 -2.204; H -2.538 -1.044 -1.200; O 0.203 1.707 -3.402; H 0.852 1.661 -4.120; H 0.565 1.122 -2.688"}], "run_times": ["a search by a learned potential (OrbMol-v2, with a cheap continuum), with single points by B3LYP-D4 in C-PCM water in PySCF, 4 runs (3 to 19 atoms): 18 to 169 s each on 8 vCPUs (AMD EPYC, Intel Xeon).", "relaxation of the likeliest forms by B3LYP-D4 in C-PCM water, in PySCF, 3 runs (3 to 11 atoms): 17 to 200 s each on 4 vCPUs (AMD EPYC).", "a search by a learned potential (OrbMol-v2, with a cheap continuum), with single points and forces by B3LYP-D4 in C-PCM water in PySCF, 3 runs (14 to 19 atoms): 115 to 312 s each on 8 vCPUs (AMD EPYC, Intel Xeon).", "vibrations by B3LYP-D4 in C-PCM water, in PySCF, 5 runs (3 to 13 atoms): 5 to 311 s each on 4 vCPUs (AMD EPYC, Intel Xeon).", "def2-TZVPD single points in PySCF, in four functionals in SMD water, and in ωB97M-V also in C-PCM and a vacuum, 9 runs (3 to 16 atoms): 11 to 296 s each on 4 vCPUs (AMD EPYC).", "a search for forms with more bound waters by a learned potential (OrbMol-v2, with a cheap continuum), with single points by B3LYP-D4 in C-PCM water in PySCF, 2 runs (14 to 19 atoms): 29 to 44 s each on 8 vCPUs (AMD EPYC).", "a search of outer waters by a learned potential (OrbMol-v2, with a cheap continuum), 8 runs (44 to 52 atoms): 496 to 1,015 s each on 32 vCPUs (AMD EPYC, Intel Xeon).", "relaxation with outer waters by B3LYP-D4 in C-PCM water, in PySCF, 8 runs (44 to 52 atoms): 288 to 781 s each on 16 vCPUs (AMD EPYC).", "def2-TZVPD single points in PySCF, in three functionals in SMD water, 5 runs (44 to 52 atoms): 587 to 1,261 s each on 16 vCPUs (AMD EPYC, Intel Xeon).", "vibrations with outer waters by B3LYP-D4 in C-PCM water, in PySCF, 7 runs (44 to 52 atoms): 1,165 to 2,231 s each on 32 vCPUs (AMD EPYC, Intel Xeon).", "def2-TZVPD single points in PySCF, in three functionals in SMD water, 3 runs (44 atoms): 1,020 to 1,484 s each on 8 vCPUs (AMD EPYC, Intel Xeon).", "relaxation of the likeliest forms by B3LYP-D4 in C-PCM water, in PySCF, 3 runs (16 atoms): 97 to 264 s each on 8 vCPUs (Intel Xeon).", "vibrations by B3LYP-D4 in C-PCM water, in PySCF (16 atoms): 199 s on 16 vCPUs (Intel Xeon)."]}